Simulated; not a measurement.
{"formula": "Li3AgPu2S6", "space_group": "C2/m", "property": "band gap", "method": {"name": "HSE06, without phonons or spin–orbit coupling", "program": "dft", "known_error": "We have no test on such magnets, and in our tests on four magnetic dioxides of actinides HSE06 missed the measured gap by 0.3 eV on average."}, "notes": ["The least direct gap is taken within one spin.", "HSE06's band edges were sought on its k-mesh, at points where the ground state's bands lie at or near their edges, and where its own levels pointed to a narrower gap. So a place that symmetry doesn't fix is usually taken from those bands, and is only rough.", "Spin–orbit coupling, which is left out, splits a partly filled f shell, and may change this gap markedly.", "Coordinates of k are in the reciprocal axes of the conventional cell.", "The remaining notes are on the crystal's structure and ground state.", "A partly filled 5f shell has several states in r²SCAN, and a calculation can end in one that is up to 0.1 eV per atom above the lowest, with another gap and another ranking of the magnetic orders.", "r²SCAN puts the filled 5f levels of plutonium too high and the empty ones too low, so the real gap may be much wider than r²SCAN's.", "r²SCAN can choose the wrong magnetic order, or give one to a crystal that really has none."], "caution": "The crystal's structure or ground state is in some doubt; see the notes after the results.", "values": {"band_gap_eV": 1.04, "gap_type": "indirect", "valence_top_at": "zone-boundary point k = (0.5, 0.5, −0.5)", "conduction_bottom_at": "near k = (0.18, 0, 0.21)", "least_direct_gap_eV": 1.29, "least_direct_gap_at": "near k = (0.52, 0.58, −0.43)", "band_gap_with_spin_orbit_eV": null}, "structure": {"cell": {"a": 6.694, "b": 11.711, "c": 6.558, "beta": 110.42}, "sites": [["Li", "2a", 0, 0, 0], ["Li", "4g", 0, 0.3371, 0], ["Ag", "2d", 0, 0.5, 0.5], ["Pu", "4h", 0, 0.166, 0.5], ["S", "4i", 0.2362, 0, 0.7583], ["S", "8j", 0.2436, 0.1736, 0.2506]], "relaxed_in": "r²SCAN", "starting_structure": "a calculated one from the Alexandria database"}, "ground_state": {"method": "r²SCAN", "program": "dft", "energy_above_hull_meV_per_atom": 7, "band_gap_eV": 0.32, "band_gap_with_spin_orbit_eV": 0.32, "magnetic_order": "ferromagnetic"}, "notes_on_the_results": {"notes": ["Both edges belong to the majority spin.", "HSE06 with spin–orbit coupling isn't set up here for magnets. The change that the coupling makes in r²SCAN would leave a gap of 1.04 eV, but what it does to this partly filled shell there needn't hold in HSE06.", "The remaining notes are on the crystal's structure and ground state.", "The ground state's moments on plutonium are the spins alone, without the orbital moments that spin–orbit coupling brings. The real moments on plutonium, and their order, may be quite different, or they may vanish."]}, "run_times": {"this_property": ["HSE06 single point with band energies, 2 runs (12 atoms, 36 k-points, bands at 6 k-points, spin-polarised): 7.1 to 9.0 min each on 16 vCPUs (Intel Xeon).", "PBEsol+U single point, 3 runs (12 atoms, 18 k-points, spin-polarised): 6 to 35 s each on 4 vCPUs (Intel Xeon), summing to 61 s.", "PBEsol+U search for the lowest filling of the orbitals (12 atoms, 18 k-points, spin-polarised, light settings): 45 s on 4 vCPUs (Intel Xeon).", "Together these used 4.4 vCPU-hours."]}}